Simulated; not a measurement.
{"formula": "Yb2CdS4", "space_group": "Fd-3m", "property": "relaxed structure and ground state", "method": {"name": "rVV10", "program": "VASP 6.6.1", "in_general": "The crystal is relaxed with density functional theory in VASP, a plane-wave PAW code, using rVV10, a nonlocal van der Waals functional, with spin. DFT starts from a learned potential's guess (PET-MAD or PET-OMat) where that lies near the starting structure, and from the starting structure too where the guess goes far. A few collinear magnetic orders are tried wherever a moment survives, and the relaxation keeps the starting symmetry unless such an order lowers it. All this is at 0 K, for perfectly ordered crystals, without zero-point energy, spin–orbit coupling or a Hubbard U. VASP gives the energies, forces and stresses, and our own optimiser moves the atoms and the cell, with the stress corrected for the finite cutoff.", "caveats": ["The ground state's runs didn't search the filling of the open d or f shell, so a state of lower energy, perhaps with a gap, may have been missed."]}, "notes": ["Yb's 4f electrons are in the valence. Functionals often place such levels poorly, and we haven't tested rVV10 on them."], "values": {"volume_Å3_per_atom": 25.18, "density_g_per_cm3": 5.53, "formation_energy_eV_per_atom": -1.444, "band_gap_eV": 0.0, "magnetic_order": "antiferromagnetic", "net_spin_moment_μB_per_formula_unit": 0.0, "largest_atomic_spin_moment_μB": 0.52}, "structure": {"origin_choice": 2, "cell": {"a": 11.213}, "sites": [["Yb", "16c", 0, 0, 0], ["Cd", "8b", 0.375, 0.375, 0.375], ["S", "32e", 0.2427, 0.2427, 0.2427]], "relaxed_in": "rVV10", "starting_structure": "a calculated one from the Materials Project", "before_relaxation": {"space_group": "Fd-3m", "origin_choice": 2, "cell": {"a": 11.348}, "sites": [["Yb", "16c", 0, 0, 0], ["Cd", "8b", 0.375, 0.375, 0.375], ["S", "32e", 0.2451, 0.2451, 0.2451]]}}, "notes_on_the_results": {"notes": ["Relaxed Yb₂CdS₄: space group Fd-3m, 14 atoms in the primitive cell, 25.18 Å³ per atom, 5.53 g/cm³", "Neighbours: Yb has 6 S at 2.72 Å [YbS₆ octahedron, angles 87 to 93°]. Cd has 4 S at 2.57 Å [CdS₄ tetrahedron]. S has 1 Cd at 2.57 Å and 3 Yb at 2.72 Å. The shortest Yb–Yb distance is 3.96 Å.", "Formation energy: −1.444 eV per atom, from fcc Yb (space group Fm-3m), hcp Cd (space group P6_3/mmc) and orthorhombic S₈ (space group Fddd).", "Magnetism: undecided, since the lowest states are too close to rank with confidence. One has a net moment of 0.7 μB per formula unit, and the results here are for another, which is antiferromagnetic, with no net moment. Spins are opposed in 1/3 of the Yb–Yb pairs at 3.96 Å. The spins form (100) layers 2.8 Å apart, two up and two down. The moments within atomic spheres, whose radii are about 0.4 of each atom's shortest bond and so grow with it, are Yb ±0.52; S ±0.06 and ±0.03 μB.", "This is the lowest state found from 14 collinear starts. On the structure relaxed from parallel spins, rougher runs with fewer k-points give the states these energies in meV per Yb, by the share of Yb–Yb pairs that are opposed: this order (1/3 at 3.96 Å and 2/3 at 6.87 Å), −2.3; parallel, 0; 2/3 at 3.96 Å and 1/3 at 6.87 Å, +0.2; half at 3.96 Å and half at 6.87 Å, +1.7. With the full k-points, and relaxed only where that promised a gain, this state lies 6.6 meV per Yb below parallel spins. Relaxing this order promised next to no gain, so its structure is the one to which the parallel start relaxed. The list leaves out further states, from +3.4 up.", "Band gap (rVV10): none, so it is a metal. The density of states at the Fermi level, averaged over about 0.1 eV, is 1.28 per eV per atom."]}, "run_times": {"this_calculation": ["VASP, rVV10 single point, 16 runs (14 atoms): from 88 s to 71 min (both of those: 3×3×3 k-mesh, spin-polarised, light settings) on 16 vCPUs, summing to 2.5 h.", "VASP, rVV10 single point, 3 runs (28 atoms, spin-polarised): from 15 min (32 k-points, light settings) to 74 min (64 k-points) on 32 vCPUs, summing to 2.3 h.", "The learned potential PET-OMat, finite-difference Hessian to precondition DFT's relaxation (14 atoms): 10 s on 4 vCPUs (AMD EPYC).", "VASP, rVV10 relaxation (14 atoms, 4×4×4 k-mesh, spin-polarised, 5 steps): 17 min on 16 vCPUs (AMD EPYC).", "VASP, rVV10 single point with band energies (28 atoms, 64 k-points, bands at 42 k-points, spin-polarised): 2.1 h on 32 vCPUs (AMD EPYC).", "Together these used 184 vCPU-hours."]}}